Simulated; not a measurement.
{"title": "A matched pair for the selective deposition of Ru: RuO₄, with MeSO₃H as the inhibitor, on TiN(100) and on Si₃N₄", "precursor": "RuO₄ [ruthenium tetroxide]", "inhibitor": "MeSO₃H [methanesulfonic acid]", "co-reactant": "H₂ [hydrogen]", "series": ["Selective deposition: RuO₄ [ruthenium tetroxide], after each inhibitor, on two surfaces. The first is bare TiN(100), and the second is amorphous Si₃N₄ with 4.3 NH₂ and 4.3 NH per nm²"], "method": "Plane-wave PAW DFT, on periodic slabs. Learned potentials quenched any glass and proposed the poses and paths, and r²SCAN+rVV10 refined the lowest, so it gives the structures, bond lengths and charges. The other functionals' energies are single points on those structures, with hybrids only where the slab has a gap. A lower pose or path may exist, and only a few sorts of first reaction were searched. On a layer those were up to three sorts at what is left of the surface, and one attack on the inhibitor.", "known_errors": "Such calculations failed our test of whether they predict a measured selectivity. A kinetic rule, which we fixed beforehand, turned their energies into a call of growth on one surface, on the other, or with no selectivity. It was right for 22 of 50 published cases (44%), where always saying “no selectivity” is right for 25. Of the 25 selective cases it got 6 and had 3 backwards, and it called 9 of the other 25 selective. Where all the functionals agreed it was right for 19 of 38. On 24 further cases it got 11, as does that same guess. This tests the slabs, the energies and that rule together, and says nothing of any one energy's accuracy. The simpler comparisons of rates that are given here weren't tested themselves, and neither they nor the methods' agreement should be read as a forecast of whether or where a film grows. Each surface is one small, ideal patch, which is taken to stay as it is. A rate is that of the most reactive site that was found, however scarce, so a face with few such sites can seem as reactive as one with many. Steps, grain boundaries, dirt, later reactions, the precursor's decomposition in the gas and the growth of nuclei are left out, so a ratio of first steps' rates isn't a film's selectivity. This method's transition states missed our check against measurements: r²SCAN+rVV10 put 18 of 19, mostly of small molecules on silicon and metals, lower against the gas than experiments do, and was off by 0.38 eV on average (76% of their mean size, or 3.7 decades in a rate at 250 °C), and rev-vdW-DF2 by 0.30 eV (59%). A second check judged r²SCAN+rVV10's mean errors by pass marks that we fixed beforehand. Its measurements are mostly of small molecules, and its desorptions mostly of weakly bound ones, near 200 K. The 55 free-energy barriers to desorption from metals were 22% off, mostly too high, which passes, but is no better than guessing one value for all (rev-vdW-DF2 was 30% off, mostly too low, and misses). Without Au and Ag r²SCAN+rVV10's error is 32%, which would miss. The 31 on bare oxides and graphite were 18% off, which passes (rev-vdW-DF2 was 29% off, and misses). The 20 prefactors of desorption were 1.5 decades off, mostly too high, which only just passes, but is no better than guessing one value for all. The 16 free-energy barriers to a first reaction on metals were 26% off, mostly too low, which misses (rev-vdW-DF2 was 26% off, mostly too low, and misses). The 14 free-energy barriers to a layer's decomposition on metals were 51% off, mostly too high, which misses, and is no better than guessing one value for all (rev-vdW-DF2 was 50% off, and misses). The worst was four times too high, in a perfect layer that left its fragments no free site, and 3 more layers gave no value. The 10 chances that a precursor reacts at a collision were 4.2 decades off, too high in 8, which misses, and is no better than guessing one value for all (rev-vdW-DF2 was 4.0 decades off, too high in 8, and misses). About half of those references are our estimates from the dose that saturates a face, whereas the calculation is for its best site. The 12 chances that H₂ or CH₄ reacts at a collision with a metal were 1.6 decades off, too high in 12, which passes (rev-vdW-DF2 was 1.0 decades off, too high in 10, and passes). The 43 full layers' densities were 27% off, which misses. On metals the outcome was right for 42 of 43 molecules that react on heating, and 18 of 27 that leave whole, which misses. Another 5 of its slowest cases hadn't ended. No rate was checked for a precursor of Mo, Ru or Hf, on a native oxide, or for any precursor on a layer. The Si₃N₄ slab isn't in its lowest form. The values here count from the slab as it was prepared, unless they say otherwise.", "definitions": "Energies are electronic ones, in eV, with no zero-point term. A binding energy, a top and a reaction energy count from the surface and the molecule apart, and are negative where they lie lower. A reaction's top is its highest saddle, or what stands in for one, and its products may lie higher still. Its barrier is that top above the whole molecule's bound state, as it's given. No barrier was searched between that state and the gas or a path's start, so the desorption barrier is taken as the binding's size. A reaction's values are those of the site where its path was followed, and its product may lie lower at another. A table of the fastest reaction's rates takes each method's own fastest at each temperature. But on a layer each reaction's way in from the gas was followed too, and gives the top where it's the harder step. A layer's loss counts from the intact layer, with any co-reactant apart. It's that of one of the better-held molecules, so a weaker one may go sooner, and the last ones later. A method that has no value for it is given r²SCAN+rVV10's in the fates. Those and the uptakes are a freshly dosed layer's, before any co-reactant. A star marks what is bound to the surface, and ·H a molecule or ligand that has taken up a hydrogen.", "rates": {"about": "Rates are by transition-state theory, from each named method's energies on r²SCAN+rVV10's structures, with a value for each temperature. The spread is the range of the methods' logarithms. rev-vdW-DF2 and optB88-vdW are close kin, so their agreement shows little. Gases are ideal, with their translation, rigid rotation, symmetry number and spin. Calculated vibrations are r²SCAN+rVV10's harmonic ones, of the whole molecule and of the surface's light atoms that it engages. A small imaginary one counts as real, and any under 50 cm⁻¹ is raised to that. Vibrations from the clean face are r²SCAN+rVV10's harmonic ones for the same sort of state without the inhibitor, so they leave out any entropy that crowding takes. Estimated vibrations come from a rule of ours, which turns a gas's rigid motions into soft vibrations and is fitted to calculated ones, so their prefactors are only typical ones. On 919 calculated states, most of them outside that fit, it misses the free energy's thermal part by 12% on average (about 13-fold in a rate at 280 °C), and by far more with bulky ligands, so it's shifted to match a like calculated state where there is one. Every site is taken to cover 0.2 nm², to match the calculated one, to ignore its neighbours and to trap each molecule that strikes it while it's empty. Desorption follows from that by detailed balance. “At once” marks a constant over kT/h, about 10¹³ s⁻¹, where this theory fails and no spread is given. A reaction's rate is how fast an unreacted site is converted for good, if that were its only reaction. A product can fall back until its by-product leaves, or until a further step uses it up, which is assumed to take a second. Only the time that a site spends unreacted is counted, so a rate can exceed that step's. A reaction with no barrier, whose product lies below the bound molecule, is taken straight from the gas, with no wait as that molecule, so its rate is an upper limit. A layer's group that leaves as a molecule counts as lost only once it's in the gas. An H atom that splits off an arriving molecule on a metal is assumed not to return. The rate includes the wait for a molecule, so it can't exceed the collisions, and methods that all reach that limit may still differ on the barrier. Tunnelling, other conformers and a weakly bound molecule's free gliding are left out, so the spread isn't the whole error. These are single steps on an ideal face, and not rates of growth.", "celsius": [150, 250, 350], "pressures_Pa": {"precursor": 10, "inhibitor": 100, "co-reactant": 100}}, "surfaces": {"TiN(100)": {"is": "bare TiN(100)", "work_function_eV": {"r²SCAN+rVV10": 2.79}}, "Si₃N₄": {"is": "amorphous Si₃N₄ with 4.3 NH₂ and 4.3 NH per nm²", "note": "This is one patch of 1.2 nm² of one glass, whose sites differ from each other and from other patches'. Its top has tetrahedra that share an edge, which may be unusually reactive.", "slab's_band_edges_from_the_vacuum_eV": {"r²SCAN+rVV10": {"highest_filled": -4.53, "lowest_empty": -0.76}, "HSE06-D3(BJ)": {"highest_filled": -5.15, "lowest_empty": -0.75}}}}, "precursor_on_the_clean_surfaces": {"TiN(100)": {"cell": "1.16 nm², 104 atoms before the gas, 3×3 k-points and 540 eV", "doubts": ["Some of these results are doubtful; see the notes after them."], "whole_molecule": {"held_by": "4 bonds between its O and the face's Ti and 1 bond between its Ru and the face's N", "shortest_distances_Å": {"its O to the face's Ti": 1.73, "its Ru to the face's N": 1.98}, "its_most_stretched_bond": "Ru–O, by 22%", "bader_charge_of_the_bound_molecule_e": -2.63, "binding_energy_eV": {"r²SCAN+rVV10": -8.75, "rev-vdW-DF2": -7.29, "optB88-vdW": -7.72, "spread": "1.46 eV (17%)"}, "vibrations": "calculated", "desorption": {"log10_rate_constant_per_second": {"r²SCAN+rVV10": [-85.8, -66.1, -52.7], "rev-vdW-DF2": [-68.4, -51.9, -40.8], "optB88-vdW": [-73.5, -56.1, -44.3], "spread": [17.4, 14.2, 11.9]}}}, "fastest_reaction_by_r²SCAN+rVV10_at_250_C": {"equation": "RuO₄ → RuO₂* + O* + O*, in which further bonds part too", "doubts": ["Some of these results are doubtful; see the notes after them."], "sort": "scission of its Ru–O bond", "lengths_at_its_top_Å": {"Ru–O, parting": 2.93}, "bader_charge_of_the_gas's_atoms_at_its_end_e": -3.13, "barrier_eV": {"r²SCAN+rVV10": 1.77, "rev-vdW-DF2": 1.67, "optB88-vdW": 1.65, "spread": "0.12 eV (7%)"}, "top_eV": {"r²SCAN+rVV10": -6.99, "rev-vdW-DF2": -5.62, "optB88-vdW": -6.07, "spread": "1.37 eV (20%)"}, "reaction_energy_eV": {"r²SCAN+rVV10": -7.85, "rev-vdW-DF2": -6.43, "optB88-vdW": -6.95, "spread": "1.42 eV (18%)"}, "vibrations": "calculated", "notes_on_the_results": {"doubts": ["By r²SCAN+rVV10 at 250 °C its product mostly falls back, so its rate rests on the assumed further step, and would be higher if that is quicker.", "One of its bonds parts where no saddle was located, so its saddle is that of another stage.", "Bonds other than its own changed too, and the energies include that."]}}, "notes_on_the_results": {"doubts": ["The bound molecule has a bond far longer than in the gas (Ru–O, by 22%), so it's only loosely called whole."]}}, "Si₃N₄": {"cell": "1.16 nm², 105 atoms before the gas, 1×1 k-points and 540 eV", "doubts": ["Some of these results are doubtful; see the notes after them."], "whole_molecule": {"held_by": "2 bonds between its O and the face's Si and 2 bonds between its Ru and the face's N", "shortest_distances_Å": {"its O to the face's Si": 1.71, "its Ru to the face's N": 2.25}, "its_most_stretched_bond": "Ru–O, by 12%", "bader_charge_of_the_bound_molecule_e": -1.37, "binding_energy_eV": {"r²SCAN+rVV10": -1.02, "rev-vdW-DF2": -0.7, "optB88-vdW": -0.89, "HSE06-D3(BJ)": -0.78, "spread": "0.32 eV (31%)"}, "vibrations": "calculated", "desorption": {"log10_rate_constant_per_second": {"r²SCAN+rVV10": [6.9, 9.0, 10.4], "rev-vdW-DF2": [10.8, 12.2, 13.1], "optB88-vdW": [8.5, 10.3, 11.5], "HSE06-D3(BJ)": [9.8, 11.4, 12.4], "spread": [3.9, 3.2, 2.7]}}}, "fastest_reaction_by_r²SCAN+rVV10_at_250_C": {"equation": "RuO₄ → RuO₄*, with new covalent bonds", "doubts": ["Some of these results are doubtful; see the notes after them."], "sort": "a reaction in which the face's Si–N bond parts", "lengths_at_its_top_Å": {"Si–N, parting": 2.58, "O–N, forming": 2.94, "O–Si, forming": 3.66}, "bader_charge_of_the_gas's_atoms_at_its_end_e": -1.26, "barrier_eV": {"r²SCAN+rVV10": 1.43, "rev-vdW-DF2": 1.03, "optB88-vdW": 1.08, "HSE06-D3(BJ)": 1.33, "spread": "0.40 eV (28%)"}, "top_eV": {"r²SCAN+rVV10": 0.4, "rev-vdW-DF2": 0.33, "optB88-vdW": 0.19, "HSE06-D3(BJ)": 0.55, "spread": "0.36 eV (90%)"}, "reaction_energy_eV": {"r²SCAN+rVV10": -1.44, "rev-vdW-DF2": -0.91, "optB88-vdW": -1.12, "HSE06-D3(BJ)": -1.99, "spread": "1.08 eV (75%)"}, "vibrations": "calculated and estimated", "notes_on_the_results": {"doubts": ["Its top has no imaginary vibration among the atoms that were moved, so it's very flat, or needs more of the face to move.", "Its reaction energy is that of a lower form of the product, to which no way was calculated."]}}, "other_reactions": [{"equation": "N–H* + RuO₄ → N–RuO₃(OH)*", "doubts": ["Some of these results are doubtful; see the notes after them."], "r²SCAN+rVV10": {"reaction_energy_eV": -0.33}, "notes_on_the_results": {"doubts": ["At 250 °C its product mostly falls back.", "The total spin changes on its way, and that crossing wasn't calculated.", "A path with a saddle 0.94 eV lower was passed over, for its poorer product or its other stages."]}}], "notes_on_the_results": {"doubts": ["In r²SCAN+rVV10 both the bound molecule and the face have gained spin, so an electron has probably moved between them, and the binding includes that.", "D3's coefficients for Ru switch near these structures, by a step of about 0.11 eV for each such atom, so HSE06-D3(BJ)'s values are less sure.", "The program warned of the electronic state or energy of the bound molecule (changed order)."]}}}, "inhibitor_on_the_clean_surfaces": {"TiN(100)": {"cell": "1.16 nm², 104 atoms before the gas, 3×3 k-points and 540 eV", "whole_molecule": {"held_by": "2 bonds between its O and the face's Ti", "shortest_distances_Å": {"its O to the face's Ti": 2.34}, "bader_charge_of_the_bound_molecule_e": -0.06, "binding_energy_eV": {"r²SCAN+rVV10": -0.97, "rev-vdW-DF2": -0.8, "optB88-vdW": -0.92, "spread": "0.17 eV (18%)"}, "vibrations": "calculated", "desorption": {"log10_prefactor_per_second_at_250_C": 17.1, "log10_rate_constant_per_second": {"r²SCAN+rVV10": [6.6, 8.6, 9.9], "rev-vdW-DF2": [8.6, 10.2, 11.3], "optB88-vdW": [7.1, 9.1, 10.3], "spread": [2.0, 1.6, 1.4]}}}, "fastest_reaction_by_r²SCAN+rVV10_at_250_C": {"equation": "MeSO₃H → O₃SMe* + H*, by O–H scission, with the H going to the face's N", "doubts": ["Some of these results are doubtful; see the notes after them."], "sort": "scission of its O–H bond at the face's N", "bader_charge_of_the_gas's_atoms_at_its_end_e": -0.45, "vibrations": "calculated", "notes_on_the_results": {"doubts": ["No barrier was found on the path to its product, so its rate is an upper limit."]}}, "log10_rate_of_the_fastest_reaction_per_site_per_second": {"r²SCAN+rVV10": [5.4, 5.4, 5.3], "rev-vdW-DF2": [5.4, 5.4, 5.3], "optB88-vdW": [5.4, 5.4, 5.3], "spread": [0.0, 0.0, 0.0]}, "other_reactions": [{"equation": "MeSO₃H → CH₃SO₂* + HO*", "notes_on_the_results": {"doubts": ["No path was found."]}}]}, "Si₃N₄": {"cell": "1.16 nm², 105 atoms before the gas, 1×1 k-points and 540 eV", "doubts": ["Some of these results are doubtful; see the notes after them."], "whole_molecule": {"held_by": "1 hydrogen bond between its H and the face's N and 2 hydrogen bonds between its O and the face's H", "shortest_distances_Å": {"its H to the face's N": 1.52, "its O to the face's H": 2.1}, "its_most_stretched_bond": "O–H, by 11%", "bader_charge_of_the_bound_molecule_e": -0.13, "binding_energy_eV": {"r²SCAN+rVV10": -1.1, "rev-vdW-DF2": -1.0, "optB88-vdW": -1.09, "HSE06-D3(BJ)": -1.17, "ωB97M-V": -1.03, "spread": "0.17 eV (15%)"}, "vibrations": "calculated", "desorption": {"log10_prefactor_per_second_at_250_C": 17.5, "log10_rate_constant_per_second": {"r²SCAN+rVV10": [4.9, 7.3, 9.0], "rev-vdW-DF2": [6.1, 8.3, 9.8], "optB88-vdW": [5.0, 7.4, 9.0], "HSE06-D3(BJ)": [4.1, 6.7, 8.4], "ωB97M-V": [5.7, 8.0, 9.5], "spread": [2.0, 1.6, 1.4]}}}, "fastest_reaction_by_r²SCAN+rVV10_at_250_C": {"equation": "NH₂* + MeSO₃H → O₃SMe* + NH₃", "sort": "condensation of its O–H with the face's N–H group", "lengths_at_its_top_Å": {"O–H, parting": 5.25, "H–N, forming": 1.02, "Si–O, forming": 1.71}, "barrier_eV": {"r²SCAN+rVV10": 0.49, "rev-vdW-DF2": 0.47, "optB88-vdW": 0.44, "HSE06-D3(BJ)": 0.53, "ωB97M-V": 0.38, "spread": "0.15 eV (31%)"}, "top_eV": {"r²SCAN+rVV10": -0.61, "rev-vdW-DF2": -0.52, "optB88-vdW": -0.65, "HSE06-D3(BJ)": -0.64, "ωB97M-V": -0.65, "spread": "0.13 eV (21%)"}, "reaction_energy_with_the_by_product_in_the_gas_eV": {"r²SCAN+rVV10": -1.02, "rev-vdW-DF2": -0.96, "optB88-vdW": -1.06, "HSE06-D3(BJ)": -1.08, "ωB97M-V": -1.06, "spread": "0.12 eV (12%)"}, "desorption_barrier_of_the_by_product_eV": {"r²SCAN+rVV10": 0.35, "rev-vdW-DF2": 0.32, "optB88-vdW": 0.38, "HSE06-D3(BJ)": 0.35, "ωB97M-V": 0.35, "spread": "0.06 eV (17%)"}, "vibrations": "calculated", "log10_prefactor_per_second_at_250_C": 12.3}, "log10_rate_of_the_fastest_reaction_per_site_per_second": {"r²SCAN+rVV10": [5.4, 4.6, 4.0], "rev-vdW-DF2": [5.4, 3.9, 3.2], "optB88-vdW": [5.4, 4.9, 4.2], "HSE06-D3(BJ)": [5.4, 5.1, 4.2], "ωB97M-V": [5.4, 4.9, 4.2], "spread": [0.0, 1.2, 1.0]}, "other_reactions": [{"equation": "MeSO₃H → CH₃SO₃* + H*", "notes_on_the_results": {"doubts": ["No barrier was found.", "At 250 °C its product mostly falls back."]}}, {"equation": "MeSO₃H → O₃SMe* + H*, by O–H scission, opening one of the face's Si–N bonds", "doubts": ["Some of these results are doubtful; see the notes after them."], "notes_on_the_results": {"doubts": ["At 250 °C its product mostly falls back.", "One of its bonds parts where no saddle was located, so its saddle is that of another stage."]}}], "notes_on_the_results": {"doubts": ["One of its paths starts from a minimum at about -1.6 eV in r²SCAN+rVV10, which lies below the bound molecule but wasn't counted as whole. A molecule that settles there is held more firmly, and may face higher barriers, than is given."]}}}, "inhibitor_layers": {"TiN(100)": {"form": "a layer of CH₃SO₃ from MeSO₃H, held by O–Ti bonds (MeSO₃H → CH₃SO₃* + ½ H₂)", "doubts": ["Some of these results are doubtful; see the notes after them."], "molecules_in_the_cell": 10, "molecules_per_nm2": 5.6, "height_Å": 4.5, "bonds_to_the_face": {"O–Ti": {"for_each_molecule": 2.0, "mean_Å": 2.04}}, "share_of_the_face_hidden_from_above": 1.0, "widest_opening_from_above_Å": 0.0, "widest_opening_with_one_missing_Å": 3.0, "energy_of_adding_the_first_eV": {"r²SCAN+rVV10": -3.04, "rev-vdW-DF2": -2.67, "optB88-vdW": -2.86, "spread": "0.37 eV (12%)"}, "loss_by_heat": {"equation": "CH₃O₃S* → CH₃O₂S* + O*", "doubts": ["An acid's layer on a metal may also decompose by C–H scission, which wasn't searched, and so may go far sooner than this.", "Some of these results are doubtful; see the notes after them."], "top_eV": {"r²SCAN+rVV10": 2.05, "rev-vdW-DF2": 1.81, "optB88-vdW": 1.69, "spread": "0.36 eV (18%)"}, "reaction_energy_eV": {"r²SCAN+rVV10": 1.74, "rev-vdW-DF2": 1.55, "optB88-vdW": 1.37, "spread": "0.37 eV (21%)"}, "vibrations": "calculated and estimated", "log10_rate_of_crossing_its_top_per_molecule_per_second": {"r²SCAN+rVV10": [-10.2, -5.6, -2.5], "rev-vdW-DF2": [-7.3, -3.3, -0.5], "optB88-vdW": [-5.9, -2.1, 0.4], "spread": [4.3, 3.5, 2.9]}, "notes_on_the_results": {"doubts": ["By r²SCAN+rVV10 at 250 °C its product mostly falls back, so its rate of crossing is an upper limit on its decomposing by this path.", "In CH₃O₃S* → CH₃O₂S* + O* nothing was followed to the gas. Its products lie where the path ended, which may be far above their lowest places. So the molecule may decompose nearly as fast as it crosses that top."]}}, "loss_by_H₂": {"equation": "CH₃O₃S* + H₂ → MeSO₃H + H*", "top_eV": {"r²SCAN+rVV10": 2.6, "rev-vdW-DF2": 2.56, "optB88-vdW": 2.61, "spread": "0.05 eV (2%)"}, "reaction_energy_with_the_by_product_in_the_gas_eV": {"r²SCAN+rVV10": 3.37, "rev-vdW-DF2": 3.03, "optB88-vdW": 3.29, "spread": "0.34 eV (10%)"}, "vibrations": "calculated", "log10_rate_per_molecule_per_second": {"r²SCAN+rVV10": [-30.3, -22.6, -17.8], "rev-vdW-DF2": [-27.3, -21.3, -17.3], "optB88-vdW": [-29.4, -22.1, -17.7], "spread": [3.0, 1.3, 0.5]}}, "notes_on_the_results": {"doubts": ["The program warned of the cell with 11 molecules (density in vacuum)."]}}, "Si₃N₄": {"form": "a layer of CH₃SO₃ from MeSO₃H, held by O–Si bonds, in place of some of the face's NH₂ (MeSO₃H + NH₂* → CH₃SO₃* + NH₃)", "molecules_in_the_cell": 4, "molecules_per_nm2": 3.4, "height_Å": 2.9, "bonds_to_the_face": {"O–Si": {"for_each_molecule": 1.0, "mean_Å": 1.69}}, "hydrogen_bonds": {"the face's N–H to its O": {"for_each_molecule": 0.8, "mean_Å": 2.13}}, "share_of_the_face_hidden_from_above": 0.76, "widest_opening_from_above_Å": 2.8, "widest_opening_with_one_missing_Å": 4.8, "face's_protons_left_in_the_cell": {"N–H": 7}, "energy_of_adding_the_first_eV": {"r²SCAN+rVV10": -1.12, "rev-vdW-DF2": -1.02, "optB88-vdW": -1.16, "HSE06-D3(BJ)": -1.19, "ωB97M-V": -1.2, "spread": "0.18 eV (16%)"}, "loss_by_heat": {"equation": "CH₃O₃S* + H* → MeSO₃H", "doubts": ["Some of these results are doubtful; see the notes after them."], "top_eV": {"r²SCAN+rVV10": 3.26, "rev-vdW-DF2": 3.01, "optB88-vdW": 3.03, "HSE06-D3(BJ)": 3.3, "ωB97M-V": 3.28, "spread": "0.29 eV (9%)"}, "note": "In r²SCAN+rVV10 its top is crossed far faster than this, and the rate is set by the escape of what leaves.", "reaction_energy_with_the_by_product_adsorbed_eV": {"r²SCAN+rVV10": 3.18, "rev-vdW-DF2": 2.95, "optB88-vdW": 2.98, "HSE06-D3(BJ)": 3.22, "ωB97M-V": 3.24, "spread": "0.29 eV (9%)"}, "reaction_energy_with_the_by_product_in_the_gas_eV": {"r²SCAN+rVV10": 4.32, "rev-vdW-DF2": 4.01, "optB88-vdW": 4.24, "HSE06-D3(BJ)": 4.44, "ωB97M-V": 4.44, "spread": "0.43 eV (10%)"}, "vibrations": "calculated", "log10_rate_per_molecule_per_second": {"r²SCAN+rVV10": [-32.0, -22.4, -15.9], "rev-vdW-DF2": [-28.3, -19.4, -13.4], "optB88-vdW": [-31.0, -21.6, -15.2], "HSE06-D3(BJ)": [-33.5, -23.6, -16.9], "ωB97M-V": [-33.4, -23.5, -16.8], "spread": [5.2, 4.2, 3.5]}, "notes_on_the_results": {"doubts": ["Another proposed path, which might be lower, came to nothing in DFT.", "The layer is crowded, in that its weakest molecule gains 0.3 eV less than a lone one in r²SCAN+rVV10. Any one molecule's loss can relieve that, so a fast loss may only thin the layer."]}}, "loss_by_H₂": {"equation": "CH₃O₃S* + H₂ → MeSO₃H + H*", "doubts": ["Some of these results are doubtful; see the notes after them."], "top_eV": {"r²SCAN+rVV10": 2.05, "rev-vdW-DF2": 2.04, "optB88-vdW": 2.14, "HSE06-D3(BJ)": 2.01, "ωB97M-V": 2.23, "spread": "0.22 eV (11%)"}, "reaction_energy_with_the_by_product_in_the_gas_eV": {"r²SCAN+rVV10": 1.62, "rev-vdW-DF2": 1.49, "optB88-vdW": 1.71, "HSE06-D3(BJ)": 1.61, "ωB97M-V": 1.69, "spread": "0.22 eV (14%)"}, "vibrations": "calculated", "log10_rate_per_molecule_per_second": {"r²SCAN+rVV10": [-22.1, -17.3, -14.1], "rev-vdW-DF2": [-22.0, -17.2, -14.0], "optB88-vdW": [-23.2, -18.2, -14.8], "HSE06-D3(BJ)": [-21.6, -16.9, -13.7], "ωB97M-V": [-24.2, -19.0, -15.5], "spread": [2.6, 2.1, 1.8]}, "notes_on_the_results": {"doubts": ["The layer is crowded, in that its weakest molecule gains 0.3 eV less than a lone one in r²SCAN+rVV10. Any one molecule's loss can relieve that, so a fast loss may only thin the layer."]}}}}, "precursor_on_a_full_layer": {"TiN(100)": {"cell": "1.78 nm², with 240 atoms in the slab and its layer, 2×2 k-points and a cutoff of 540 eV", "doubts": ["Some of these results are doubtful; see the notes after them."], "whole_molecule": {"held_by": "the charge that it has traded with the surface, with no bond or hydrogen bond, going by distances", "shortest_distances_Å": {"its Ru to an inhibitor's O": 3.32}, "height_of_its_Ru_above_the_undisturbed_layer's_highest_heavy_atom_Å": 3.0, "bader_charge_of_the_bound_molecule_e": -0.41, "binding_energy_eV": {"r²SCAN+rVV10": -0.74, "rev-vdW-DF2": -0.6, "optB88-vdW": -0.75, "spread": "0.15 eV (20%)"}, "vibrations": "estimated", "desorption": {"log10_prefactor_per_second_at_250_C": 15.4, "log10_rate_constant_per_second": {"r²SCAN+rVV10": [7.9, 9.3, 10.3], "rev-vdW-DF2": [9.6, 10.7, 11.5], "optB88-vdW": [7.8, 9.2, 10.2], "spread": [1.8, 1.5, 1.3]}}}, "fastest_reaction_by_r²SCAN+rVV10_at_250_C": {"equation": "[CH₂O₃S]H* + RuO₄ → [CH₂O₃S]ORuO₂(OH)*, where the inhibitor's group is in square brackets", "doubts": ["Some of these results are doubtful; see the notes after them."], "sort": "an attack at a C–H bond of the inhibitor's, whose carbon is bonded to S", "lengths_at_its_top_Å": {"C–H, parting": 1.62, "H–O, forming": 1.06, "C–O, forming": 2.2}, "barrier_eV": {"r²SCAN+rVV10": 1.64, "rev-vdW-DF2": 1.59, "optB88-vdW": 1.64, "spread": "0.05 eV (3%)"}, "reaction_energy_eV": {"r²SCAN+rVV10": -0.96, "rev-vdW-DF2": -0.64, "optB88-vdW": -0.78, "spread": "0.32 eV (33%)"}, "vibrations": "estimated", "log10_prefactor_per_second_at_250_C": 10.8, "notes_on_the_results": {"doubts": ["Its saddle wasn't followed down to the reactants and the products."]}}, "log10_rate_of_the_fastest_reaction_per_site_per_second": {"r²SCAN+rVV10": [-11.8, -9.7, -8.2], "rev-vdW-DF2": [-13.0, -10.6, -9.1], "optB88-vdW": [-11.7, -9.6, -8.2], "spread": [1.3, 1.0, 0.9]}, "notes_on_the_results": {"doubts": ["The bound precursor is partly or wholly an ion, with no bond to the face or the layer. Such ions repel, so this binding holds only for about one to a cell, and doesn't show that they would fill the sites. No hybrid checked that transfer of charge, which semilocal functionals tend to overstate."]}}, "Si₃N₄": {"cell": "1.16 nm², with 125 atoms in the slab and its layer, 1×1 k-points and a cutoff of 540 eV", "doubts": ["Some of these results are doubtful; see the notes after them."], "not_searched": ["The clean face's reaction N–H* + RuO₄ → N–RuO₃(OH)* wasn't searched here."], "whole_molecule": {"held_by": "no bond or hydrogen bond, going by distances", "shortest_distances_Å": {"its Ru to an inhibitor's O": 2.82}, "height_of_its_Ru_above_the_undisturbed_layer's_highest_heavy_atom_Å": 0.4, "bader_charge_of_the_bound_molecule_e": -0.05, "binding_energy_eV": {"r²SCAN+rVV10": -0.63, "rev-vdW-DF2": -0.43, "optB88-vdW": -0.62, "HSE06-D3(BJ)": -0.6, "spread": "0.20 eV (32%)"}, "vibrations": "estimated", "desorption": {"log10_prefactor_per_second_at_250_C": 15.4, "log10_rate_constant_per_second": {"r²SCAN+rVV10": [9.2, 10.4, 11.2], "rev-vdW-DF2": [11.6, 12.4, 12.8], "optB88-vdW": [9.4, 10.6, 11.3], "HSE06-D3(BJ)": [9.5, 10.7, 11.4], "spread": [2.4, 2.0, 1.6]}}}, "fastest_reaction_by_r²SCAN+rVV10_at_250_C": {"equation": "[CH₂O₃S]H* + RuO₄ → [CH₂O₃S]ORuO₂(OH)*, where the inhibitor's group is in square brackets", "doubts": ["Some of these results are doubtful; see the notes after them."], "sort": "an attack at a C–H bond of the inhibitor's, whose carbon is bonded to S", "lengths_at_its_top_Å": {"C–H, parting": 1.5, "H–O, forming": 1.11, "C–O, forming": 2.13}, "barrier_eV": {"r²SCAN+rVV10": 1.78, "rev-vdW-DF2": 1.59, "optB88-vdW": 1.71, "HSE06-D3(BJ)": 1.67, "spread": "0.19 eV (11%)"}, "reaction_energy_eV": {"r²SCAN+rVV10": -0.89, "rev-vdW-DF2": -0.64, "optB88-vdW": -0.74, "HSE06-D3(BJ)": -1.67, "spread": "1.03 eV (116%)"}, "vibrations": "estimated", "log10_prefactor_per_second_at_250_C": 12.3, "notes_on_the_results": {"doubts": ["Its saddle wasn't followed down to the reactants and the products."]}}, "log10_rate_of_the_fastest_reaction_per_site_per_second": {"r²SCAN+rVV10": [-13.6, -10.9, -9.0], "rev-vdW-DF2": [-13.8, -11.0, -9.2], "optB88-vdW": [-13.1, -10.4, -8.6], "HSE06-D3(BJ)": [-12.7, -10.1, -8.3], "spread": [1.1, 0.9, 0.9]}, "notes_on_the_results": {"doubts": ["D3's coefficients for Ru switch near these structures, by a step of about 0.12 eV for each such atom, so HSE06-D3(BJ)'s values are less sure."]}}}, "precursor_on_a_layer_with_one_molecule_missing": {"TiN(100)": {"cell": "1.78 nm², with 232 atoms in the slab and its layer, 2×2 k-points and a cutoff of 540 eV", "not_searched": ["No further reaction was searched, since in the learned potential the precursor reacts freely with the face itself."], "whole_molecule": {"held_by": "bonding of its O to the face's Ti", "shortest_distances_Å": {"its O to the face's Ti": 1.75}, "height_of_its_Ru_above_the_undisturbed_layer's_highest_heavy_atom_Å": -0.7, "bader_charge_of_the_bound_molecule_e": -1.44, "binding_energy_eV": {"r²SCAN+rVV10": -4.67, "rev-vdW-DF2": -3.66, "optB88-vdW": -4.09, "spread": "1.01 eV (22%)"}, "vibrations": "estimated", "desorption": {"log10_prefactor_per_second_at_250_C": 16.8, "log10_rate_constant_per_second": {"r²SCAN+rVV10": [-37.8, -27.4, -20.3], "rev-vdW-DF2": [-25.8, -17.6, -12.1], "optB88-vdW": [-30.9, -21.8, -15.6], "spread": [12.0, 9.8, 8.2]}}}, "fastest_reaction_by_r²SCAN+rVV10_at_250_C": {"equation": "RuO₄ → RuO₃* + O*", "doubts": ["Some of these results are doubtful; see the notes after them."], "sort": "scission of its Ru–O bond", "reaction_energy_eV": {"r²SCAN+rVV10": -3.01, "rev-vdW-DF2": -2.09, "optB88-vdW": -2.59, "spread": "0.92 eV (31%)"}, "vibrations": "from the clean face and estimated", "notes_on_the_results": {"doubts": ["Its energy rises all the way to its products, with no transition state. By r²SCAN+rVV10 at 250 °C its product mostly falls back, so its rate rests on the assumed further step, and would be higher if that is quicker."]}}, "log10_rate_of_the_fastest_reaction_per_site_per_second": {"r²SCAN+rVV10": [-19.9, -16.1, -13.5], "rev-vdW-DF2": [-18.7, -15.1, -12.7], "optB88-vdW": [-17.9, -14.5, -12.2], "spread": [2.0, 1.6, 1.3]}}, "Si₃N₄": {"cell": "1.16 nm², with 120 atoms in the slab and its layer, 1×1 k-points and a cutoff of 540 eV", "not_searched": ["The clean face's reaction N–H* + RuO₄ → N–RuO₃(OH)* wasn't searched here."], "whole_molecule": {"held_by": "hydrogen bonding of its O to the face's H", "shortest_distances_Å": {"its O to the face's H": 2.24}, "height_of_its_Ru_above_the_undisturbed_layer's_highest_heavy_atom_Å": -0.7, "bader_charge_of_the_bound_molecule_e": -0.18, "binding_energy_eV": {"r²SCAN+rVV10": -0.72, "rev-vdW-DF2": -0.58, "optB88-vdW": -0.79, "HSE06-D3(BJ)": -0.67, "spread": "0.21 eV (29%)"}, "vibrations": "estimated", "desorption": {"log10_prefactor_per_second_at_250_C": 15.4, "log10_rate_constant_per_second": {"r²SCAN+rVV10": [8.2, 9.6, 10.5], "rev-vdW-DF2": [9.9, 10.9, 11.6], "optB88-vdW": [7.3, 8.9, 9.9], "HSE06-D3(BJ)": [8.8, 10.1, 10.9], "spread": [2.6, 2.0, 1.7]}}}, "fastest_reaction_by_r²SCAN+rVV10_at_250_C": {"equation": "[CH₂O₃S]H* + RuO₄ → [CH₂O₃S]ORuO₂(OH)*, where the inhibitor's group is in square brackets", "doubts": ["Some of these results are doubtful; see the notes after them."], "sort": "an attack at a C–H bond of the inhibitor's, whose carbon is bonded to S", "lengths_at_its_top_Å": {"C–H, parting": 1.52, "H–O, forming": 1.1, "C–O, forming": 2.13}, "barrier_eV": {"r²SCAN+rVV10": 1.37, "rev-vdW-DF2": 1.33, "optB88-vdW": 1.4, "HSE06-D3(BJ)": 1.24, "spread": "0.16 eV (12%)"}, "top_eV": {"r²SCAN+rVV10": 0.66, "rev-vdW-DF2": 0.75, "optB88-vdW": 0.61, "HSE06-D3(BJ)": 0.57, "spread": "0.18 eV (27%)"}, "reaction_energy_eV": {"r²SCAN+rVV10": -0.97, "rev-vdW-DF2": -0.68, "optB88-vdW": -0.84, "HSE06-D3(BJ)": -1.78, "spread": "1.10 eV (113%)"}, "vibrations": "calculated and estimated", "log10_prefactor_per_second_at_250_C": 11.5, "notes_on_the_results": {"doubts": ["Its saddle wasn't followed down to the reactants and the products."]}}, "log10_rate_of_the_fastest_reaction_per_site_per_second": {"r²SCAN+rVV10": [-7.4, -6.0, -5.4], "rev-vdW-DF2": [-8.5, -7.0, -7.4], "optB88-vdW": [-6.9, -5.6, -6.1], "HSE06-D3(BJ)": [-6.4, -5.1, -4.3], "spread": [2.1, 1.9, 3.1]}}}, "comparison": {"about": "These are calculated steps on ideal slabs, and no forecast of whether or where a film grows, even where the methods agree. A rule that we built on such steps called 22 of 50 published cases of selective deposition rightly (44%), where always saying “no selectivity” gets 25. What follows comes from the same states as the rates above. The precursor's uptake is how often an empty site gains it for at least a second. Where the bound molecule stays that long, every collision is assumed to count, less any that a calculated saddle before that state turns back. Otherwise it's the collisions times the chance of its likeliest reaction that leaves its central atom there. It has a range where a product can fall back or carry that atom off, or where the whole molecule, if it ignored its neighbours, would fill most sites but leaves within a second, as the further step that uses that state up takes a second or no time. Where r²SCAN+rVV10 has a by-product leave within that second, its calculated exit is the further step, and gives no range. By our own criterion the inhibitor stays where a lone molecule takes the layer's form within 100 s at 100 Pa, and then can't return to the gas within a second. A form that loses an H to a metal, or an acidic one to a bare metallic nitride's N or a metal's adsorbed O (whose hop to the metal is assumed), stays instead unless it's over 0.2 eV uphill in free energy, with that H adsorbed or gone as H₂ at 0.1 Pa, and always where we lack the H's energy. The layer is then taken to be complete, unless heat removes one of its molecules, or takes one over the top of a scission on a metal (other than a β hydrogen's), within a second, which may only thin it, and the precursor then has no rate. Nor has it where a form that wouldn't last crosses such a top, or loses one of two fragments other than H, sooner than it returns to the gas. Otherwise, where no form stays the surface is taken to be clean, though a few molecules may still break there, and where only another form does, whose layer wasn't calculated, the precursor has no rate. A layer is full by our own cut-off on what a further molecule gains, and a missing molecule's site is as it was before the inhibitor came. Further bonds, cross-links and reactions of a molecule's leftover ligands are left out, and only a few sorts of loss were searched. A form that has given off a by-product is assumed not to return, though on a hydroxylated oxide it might, by taking a neighbouring OH's proton.", "the_inhibitor's_fate": {"TiN(100)": {"note": "These leave out a possible way of decomposing, which wasn't searched.", "r²SCAN+rVV10": ["stays", "stays", "stays"], "rev-vdW-DF2": ["stays", "stays", "stays"], "optB88-vdW": ["stays", "stays", "may decompose"]}, "Si₃N₄": {"r²SCAN+rVV10": ["stays", "stays", "stays"], "rev-vdW-DF2": ["stays", "stays", "stays"], "optB88-vdW": ["stays", "stays", "stays"], "HSE06-D3(BJ)": ["stays", "stays", "stays"], "ωB97M-V": ["stays", "stays", "stays"]}}, "log10_of_the_precursor's_uptake_on_TiN(100)_over_that_on_Si₃N₄": {"without the inhibitor": {"r²SCAN+rVV10": ["7.5 to 10.4", "6.9 to 9.2", "6.4 to 8.4"], "rev-vdW-DF2": [9.5, 9.0, "7.8 to 10.1"], "optB88-vdW": [7.9, 7.3, "6.7 to 8.4"], "spread": [2.5, 2.1, 1.7]}}, "at_250_C": {"the inhibitor": "By r²SCAN+rVV10, on TiN(100) the inhibitor stays, and on Si₃N₄ it stays. On TiN(100) the layer may decompose far sooner than calculated, by a scission that wasn't searched. On Si₃N₄ one more molecule would still lower the free energy, by about 0.2 eV, so a real layer may be denser, and may block better.", "without the inhibitor": "By r²SCAN+rVV10, on TiN(100) the precursor binds by 8.8 eV and stays, and is assumed to be taken up at every collision, which is an upper limit, as any barrier on its way in is left out. On TiN(100) its bound state already has a bond far longer than in the gas, and so is partly reacted. On Si₃N₄ the precursor is taken up by reacting (RuO₄ → RuO₄*, with new covalent bonds), at about 10^-5 s⁻¹, or at about 10^-3 s⁻¹ if the product of another path (N–H* + RuO₄ → N–RuO₃(OH)*), which can fall back, is used up at once. Its calculated uptake is at least tenfold faster on TiN(100) by all 3 methods."}}, "run_times": {"about": "Measured hours of all the calculations that this pair draws on, most of which other records share. A card is a GPU.", "programs": ["dft", "dft", "PET-MAD-S 1.6.0", "dft-python", "simple-dftd3 1.7"], "r²SCAN+rVV10": {"core_hours": 1724.62}, "rev-vdW-DF2": {"core_hours": 158.8}, "optB88-vdW": {"core_hours": 254.7}, "HSE06-D3(BJ)": {"core_hours": 0.59, "card_hours": 0.25}, "ωB97M-V": {"core_hours": 1.12, "card_hours": 0.21}, "searches, and other runs": {"core_hours": 747.61, "card_hours": 0.25}}}